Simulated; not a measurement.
{"series": "Guests put into the same voids of amorphous Cu₅₀Ta₅₀, in which only the guest changes", "guest": "Ti", "host": "amorphous Cu₅₀Ta₅₀", "what": "One extra Ti atom, put in turn into each cell's roomiest void and the roomiest that lies 4.5 Å or more from that, and the lowest way that was found out of the place in which it comes to rest. That can be the site of a host atom, which it has pushed away. These are single hops, often uphill or with neighbours moving too, and not a path across the film.", "method": "Plane-wave PAW DFT in our DFT code, in neutral cells at the host's own lattice, with a Gaussian smearing of 0.1 eV and no vibrational terms. r²SCAN relaxed the atoms to about 0.025 eV/Å, and ran climbing-image elastic bands to 0.06, at the one k-point (¼, ¼, ¼) and without the program's default test that a top has only one unstable direction. Its energies are single points with a search for lower electronic states, on a shifted 2×2×2 mesh, with a smooth cutoff centred on 510 eV, and are extrapolated to no smearing. PBEsol and RPBE have the same structures, scaled to the host's volume in that functional, with no relaxation or search of their own, so a very low barrier can come out negative. They start from r²SCAN's state, or for a foreign guest from V to Ni afresh, with a moment on it.", "search": "The learned potential PET-MAD-S 1.6 let the guest fall, up to six times, to any lower state that it found within 2 Å or behind a barrier under 0.3 eV. It then pulled it in up to 16 directions until it rested in a well 2 Å or more away, and relaxed up to six of those paths. r²SCAN ran up to four of the lowest. From r²SCAN's start, another learned potential then made bands to up to 32 points around the guest, and r²SCAN ran up to three of the lowest. Where r²SCAN met a lower start, both searches proposed again from there, for up to six rounds in all. r²SCAN's lowest band from the last start that moves the guest 1.8 Å or more is given, with any that ends in a well preferred. In 1 of the voids a like guest's result pointed to a much lower path or site, so its path, or its whole structure with this guest in its place, was tried too, with more rounds from any lower start. ", "definitions": "The solution energy is the cell's with the guest, less the host's and that of an atom of the guest's element. Where the host relaxed to a lower state once the guest was taken out, that state is the reference (host_settled_by_eV). The barrier is the path's top over its start, and the top over the element is the sum of those two. Any settling of the glass along the path counts in its top and end. An element's reference is its crystal, relaxed in each functional: hexagonal close-packed Ti. A rate is (kT/h) exp(−barrier/kT), with that prefactor assumed, for a guest that is already at the start. It ignores the hop back, and so is no rate of diffusion. Neighbours lie within 0.45 Å of the sum of the two covalent radii. Charges and volumes are Bader's, and are null where the program warned of unstable basins at or beside the guest, and for Be, whose charges proved erratic. Moments are Hirshfeld's, and in a host that is otherwise no magnet a small one on the cell alone may be an artefact. atoms_near lists those within 3.6 Å of the guest, by their x, y and z from it in Å. band is at the one k-point, and gives each image's distance of the guest from its start in Å, and its energy in eV. Of the other bands, an unfinished one was usually stopped as too high, so its top is no saddle, and one to no well ends under 0.05 eV below its top. band's_warnings are the program's own codes. estimated_change_at_a_relaxed_volume_eV comes from the pressures and the bulk modulus, and isn't included in any value.", "lab_check": "This missed its check. In 16 scored cases in glasses of metals alone, the main method's mean barrier was on average 48% from the measured activation energy of diffusion (Hahn et al., 1987; Dörner and Mehrer, 1991; Sharma et al., 1994; Faupel et al., 2003; Rigoni et al., 2024), and too low in all, where our mark was 20%. So these single hops' barriers and rates shouldn't be taken for those of long-range diffusion. Changes between guests in one glass were off by a mean of 0.18 eV, or 65% of their measured size, and 8 of the 8 over 0.3 eV had the right sign. Ag's mean barrier in CuZr was 32% over a doubtful measurement that we had set aside beforehand. No solution energy was checked.", "known_errors": "Sites differ, so in nitrides and carbides a case's mean solution energy has a standard error of about 0.24 eV (34% of its typical size), and its mean barrier one of 0.23 eV (18%). In other hosts those are 0.16 eV (26%) and 0.18 eV (16%). A missed path leaves a barrier too high, and a missed site leaves a solution energy too high and usually its barrier too low. A settling of the glass that no run exposed counts as binding, and leaves a solution energy too low. The later rounds of the search lowered the first round's top by over 0.1 eV in 161 of 791 voids. In 5% of hops the motion across the top is chiefly the host's, so the barrier of the guest's own step may differ. In 15 cases, a search twice as hard from another seed moved 90 solution energies by a mean of 0.24 eV (31% of their mean size): 22 down and 14 up by over 0.1 eV, and at worst by 2.0. It moved 88 barriers by a mean of 0.29 eV (22% of their mean size): 22 down and 24 up by over 0.1 eV, and at worst by 2.5. It moved those 15 cases' mean barriers by a mean of 0.16 eV (12% of their mean size). Going from the one k-point to the mesh moved 1309 barriers of voids and vacancies by a mean of 0.05 eV (5% of their mean size), and a 3×3×3 mesh then moved 16 voids' barriers by a mean of 0.02 eV (1% of their mean size). VASP's r²SCAN, on the same structures, differed from 23 barriers by a mean of 0.005 eV (0.5% of their mean size). The test of a top's order left 13 voids' barriers unchanged, 12 of them in metallic glasses. Three more, in trial cells of nitrides, gave no comparison, as the repeat found a lower start. No larger cell was tried.", "the_host": {"cells": "3 periodic cells with no surface, chosen from four or five for a low energy and no strong Bragg peak, though so small a cell can be partly ordered or demixed. Learned potentials quenched them from the melt (NEP89, under 1 GPa, at about 2 K/ps; PET-MAD-S 1.6 at about 50 K/ps). The learned PET-MAD-S 1.6 annealed each briefly and kept whichever of 550 or more local disturbances, swaps of unlike atoms among them, lowered it, and r²SCAN relaxed it to about zero stress. Such a glass can still settle further, and a deposited film can be more porous, less pure or crystalline.", "atoms_in_a_cell": {"Cu": 50, "Ta": 50}, "in_r²SCAN_without_spin": {"density_g_cm3": 13.54, "one_cell's_rough_bulk_modulus_GPa": 190, "states_at_the_Fermi_level_per_eV_and_atom": 0.66}}, "over_the_voids": {"solution_energy_eV": {"count": 6, "mean": {"PBEsol": 0.43, "RPBE": 0.47}, "r²SCAN's_range": [-0.14, 1.1], "r²SCAN's_standard_error": 0.17, "methods'_agreement_beyond_0.05_eV": {"on_each_member's_sign": {"agree": 5, "disagree": 1}, "on_each_pair's_order": {"agree": 14, "disagree": 0, "too_close_to_tell": 1}}}, "barrier_eV": {"count": 6, "mean": {"r²SCAN": 1.25, "PBEsol": 1.21, "RPBE": 1.13}, "r²SCAN's_range": [0.84], "r²SCAN's_standard_error": 0.1, "methods'_agreement_beyond_0.05_eV": {"on_each_member's_sign": {"agree": 6, "disagree": 0}, "on_each_pair's_order": {"agree": 12, "disagree": 0, "too_close_to_tell": 3}}}, "top_over_the_element_eV": {"count": 6, "mean": {"r²SCAN": 1.67, "PBEsol": 1.64, "RPBE": 1.6}, "r²SCAN's_range": [1.18], "r²SCAN's_standard_error": 0.18, "methods'_agreement_beyond_0.05_eV": {"on_each_member's_sign": {"agree": 6, "disagree": 0}, "on_each_pair's_order": {"agree": 12, "disagree": 1, "too_close_to_tell": 2}}}}, "voids": [{"cell": 1, "took_the_site_of_a_host_atom": "Cu", "solution_energy_eV": {"r²SCAN": 1.1, "PBEsol": 1.16, "RPBE": 1.07}, "end_over_start_eV": {"PBEsol": 0.31, "RPBE": 0.25}, "log10_of_the_hop's_rate_per_s": {"100 °C": {"r²SCAN": -4.6, "PBEsol": -3.1, "RPBE": -1.5, "spread": 3.1}, "400 °C": {"r²SCAN": 3.4, "PBEsol": 4.3, "RPBE": 5.2, "spread": 1.8}}, "in_r²SCAN": {"start's_distance_from_the_void_Å": 1.7, "at_the_start": {"neighbours": {"Cu": {"count": 7, "shortest_Å": 2.51, "mean_Å": 2.65}, "Ta": {"count": 7, "shortest_Å": 2.87, "mean_Å": 3.1}}, "charge_e": 1.27, "volume_Å³": 10.5, "moment_μB": 0.0}, "host_atoms_displaced_over_1_Å_at_the_start": {"Cu": 1}, "rise_in_the_cell's_pressure_on_insertion_GPa": 2.51, "estimated_change_at_a_relaxed_volume_eV": {"solution_energy": -0.16, "barrier": -0.02}, "at_the_top": {"neighbours": {"Cu": {"count": 5, "shortest_Å": 2.47, "mean_Å": 2.74}, "Ta": {"count": 7, "shortest_Å": 2.57, "mean_Å": 2.8}}, "charge_e": 0.93, "volume_Å³": 10.7, "moment_μB": 0.0}, "moving_most_across_the_top": "Cu, 2.9 Å from the guest", "at_the_end": {"neighbours": {"Cu": {"count": 5, "shortest_Å": 2.48, "mean_Å": 2.84}, "Ta": {"count": 8, "shortest_Å": 2.57, "mean_Å": 2.9}}, "charge_e": 0.98, "volume_Å³": 10.7, "moment_μB": 0.0}, "jump_Å": 2.87, "neighbours_left_behind": 7, "other_atoms_that_moved_over_1_Å": ["Cu 2.8", "Cu 2.8", "Cu 2.6", "Cu 1.9", "Cu 1.0"], "band": [[0.0, 0.0], [0.5, 0.13], [0.6, 0.21], [1.2, 0.92], [1.5, 1.01], [2.1], [2.3, 1.31], [2.4, 1.15], [2.7, 0.61], [2.8, 0.6], [2.9, 0.54]], "band's_warnings": ["neb_end_point"], "other_bands'_tops_eV": ["1.44", "1.54 (unfinished)", "2.22 (unfinished)", "2.62 (unfinished)"], "proposed_paths_that_gave_no_band": 1, "moved_with_spin": false, "rise_in_the_cell's_pressure_from_start_to_top_GPa": 0.18}}, {"cell": 1, "doubts": ["Some of these results are doubtful; see the notes after them."], "solution_energy_eV": {"r²SCAN": 0.63, "PBEsol": 0.53, "RPBE": 0.58}, "barrier_eV": {"r²SCAN": 0.84, "PBEsol": 0.76, "RPBE": 0.66}, "top_over_the_element_eV": {"r²SCAN": 1.47, "PBEsol": 1.29, "RPBE": 1.24}, "end_over_start_eV": {"r²SCAN": 0.83, "PBEsol": 0.8, "RPBE": 0.7}, "log10_of_the_hop's_rate_per_s": {"100 °C": {"r²SCAN": 1.5, "PBEsol": 2.7, "RPBE": 4.0, "spread": 2.5}, "400 °C": {"r²SCAN": 6.8, "PBEsol": 7.5, "RPBE": 8.2, "spread": 1.4}}, "in_r²SCAN": {"start's_distance_from_the_void_Å": 0.6, "at_the_start": {"neighbours": {"Cu": {"count": 5, "shortest_Å": 2.42, "mean_Å": 2.61}, "Ta": {"count": 7, "shortest_Å": 2.45, "mean_Å": 2.9}}, "charge_e": 0.88, "volume_Å³": 10.7, "moment_μB": 0.0}, "host_atoms_displaced_over_1_Å_at_the_start": {"Ta": 1}, "rise_in_the_cell's_pressure_on_insertion_GPa": 2.07, "estimated_change_at_a_relaxed_volume_eV": {"solution_energy": -0.11, "barrier": -0.02}, "at_the_top": {"neighbours": {"Cu": {"count": 3, "shortest_Å": 2.45, "mean_Å": 2.81}, "Ta": {"count": 9, "shortest_Å": 2.38, "mean_Å": 2.9}}, "charge_e": 0.74, "volume_Å³": 11.3, "moment_μB": 0.0, "atoms_near": "Ta -2.23 0.82 0.12; Cu 1.74 0.56 1.63; Ta 0.68 -2.30 -0.78; Ta 2.31 0.46 -1.05; Ta -0.95 0.18 2.67; Cu -0.78 2.28 -1.65; Ta -0.20 2.71 1.26; Ta 0.28 -0.09 -3.00; Ta -1.95 -1.44 -1.79; Cu 0.19 -2.25 2.06; Ta -2.28 -2.12 0.88; Ta 2.74 -1.79 1.37"}, "moving_most_across_the_top": "the guest", "at_the_end": {"neighbours": {"Cu": {"count": 2, "shortest_Å": 2.46, "mean_Å": 2.52}, "Ta": {"count": 10, "shortest_Å": 2.51, "mean_Å": 2.97}}, "charge_e": 0.81, "volume_Å³": 11.1, "moment_μB": 0.0}, "jump_Å": 2.42, "neighbours_left_behind": 5, "other_atoms_that_moved_over_1_Å": ["Ta 1.4"], "band": [[0.0, 0.0], [0.3, 0.1], [0.8, 0.44], [1.4, 0.82], [1.7], [1.9, 0.9], [2.2, 0.8], [2.4, 0.77]], "other_bands'_tops_eV": ["0.95", "1.58 (unfinished)", "1.79 (unfinished)"], "moved_with_spin": false, "rise_in_the_cell's_pressure_from_start_to_top_GPa": 0.2}, "notes_on_the_results": {"doubts": ["The end lies under 0.05 eV below the top, on the band or in the single points, so the guest may fall straight back."]}}, {"cell": 2, "took_the_site_of_a_host_atom": "Cu", "solution_energy_eV": {"r²SCAN": -0.14, "PBEsol": -0.12, "RPBE": 0.1}, "barrier_eV": {"r²SCAN": 1.32, "PBEsol": 1.27, "RPBE": 1.15}, "top_over_the_element_eV": {"r²SCAN": 1.18, "PBEsol": 1.14, "RPBE": 1.24}, "end_over_start_eV": {"r²SCAN": 0.08, "PBEsol": 0.05, "RPBE": -0.05}, "log10_of_the_hop's_rate_per_s": {"100 °C": {"r²SCAN": -4.9, "PBEsol": -4.2, "RPBE": -2.6, "spread": 2.3}, "400 °C": {"r²SCAN": 3.3, "PBEsol": 3.7, "RPBE": 4.6, "spread": 1.3}}, "in_r²SCAN": {"start's_distance_from_the_void_Å": 1.4, "at_the_start": {"neighbours": {"Cu": {"count": 13, "shortest_Å": 2.68, "mean_Å": 2.89}, "Ta": {"count": 4, "shortest_Å": 2.83, "mean_Å": 3.1}}, "charge_e": 1.31, "volume_Å³": 11.2, "moment_μB": 0.6, "cell's_moment_μB": 0.8, "moment's_size_in_each_method_μB": {"r²SCAN": 0.6, "PBEsol": 0.0, "RPBE": 0.0}}, "host_atoms_displaced_over_1_Å_at_the_start": {"Cu": 2}, "rise_in_the_cell's_pressure_on_insertion_GPa": 1.88, "estimated_change_at_a_relaxed_volume_eV": {"solution_energy": -0.09, "barrier": -0.03}, "at_the_top": {"neighbours": {"Cu": {"count": 7, "shortest_Å": 2.36, "mean_Å": 2.58}, "Ta": {"count": 4, "shortest_Å": 2.57, "mean_Å": 2.93}}, "charge_e": 1.16, "volume_Å³": 10.6, "moment_μB": 0.0}, "moving_most_across_the_top": "the guest", "at_the_end": {"neighbours": {"Cu": {"count": 9, "shortest_Å": 2.5, "mean_Å": 2.77}, "Ta": {"count": 5, "shortest_Å": 2.62, "mean_Å": 2.98}}, "charge_e": 1.23, "volume_Å³": 10.5, "moment_μB": 0.0}, "jump_Å": 2.4, "neighbours_left_behind": 9, "other_atoms_that_moved_over_1_Å": ["Cu 3.5", "Cu 3.2"], "band": [[0.0, 0.0], [0.3, 0.56], [0.6, 0.89], [0.6, 0.84], [0.8, 1.15], [1.3, 1.29], [1.9, 1.22], [2.4, 1.16], [2.6, 1.1], [2.5, 0.6], [2.4, 0.17]], "other_bands'_tops_eV": ["1.57", "3.69"], "moved_with_spin": false, "rise_in_the_cell's_pressure_from_start_to_top_GPa": 0.31}}, {"cell": 2, "took_the_site_of_a_host_atom": "Cu", "solution_energy_eV": {"r²SCAN": 0.23, "RPBE": 0.35}, "barrier_eV": {"r²SCAN": 1.16, "PBEsol": 1.09, "RPBE": 1.12}, "top_over_the_element_eV": {"r²SCAN": 1.38, "PBEsol": 1.36, "RPBE": 1.46}, "end_over_start_eV": {"PBEsol": 0.24, "RPBE": 0.31}, "log10_of_the_hop's_rate_per_s": {"100 °C": {"r²SCAN": -2.7, "PBEsol": -1.8, "RPBE": -2.2, "spread": 0.9}, "400 °C": {"r²SCAN": 4.5, "PBEsol": 5.0, "RPBE": 4.8, "spread": 0.5}}, "in_r²SCAN": {"start's_distance_from_the_void_Å": 1.7, "at_the_start": {"neighbours": {"Cu": {"count": 3, "shortest_Å": 2.55, "mean_Å": 2.61}, "Ta": {"count": 9, "shortest_Å": 2.64, "mean_Å": 2.93}}, "charge_e": 1.06, "volume_Å³": 10.7, "moment_μB": 0.0}, "host_atoms_displaced_over_1_Å_at_the_start": {"Cu": 5}, "rise_in_the_cell's_pressure_on_insertion_GPa": 2.01, "estimated_change_at_a_relaxed_volume_eV": {"solution_energy": -0.1, "barrier": 0.0}, "at_the_top": {"neighbours": {"Cu": {"count": 3, "shortest_Å": 2.46, "mean_Å": 2.64}, "Ta": {"count": 9, "shortest_Å": 2.61, "mean_Å": 3.01}}, "charge_e": 0.96, "volume_Å³": 11.5, "moment_μB": 0.0}, "moving_most_across_the_top": "Cu, 2.5 Å from the guest", "at_the_end": {"neighbours": {"Cu": {"count": 4, "shortest_Å": 2.32, "mean_Å": 2.57}, "Ta": {"count": 8, "shortest_Å": 2.64, "mean_Å": 2.99}}, "charge_e": 0.99, "volume_Å³": 10.9, "moment_μB": 0.0}, "jump_Å": 2.06, "neighbours_left_behind": 4, "other_atoms_that_moved_over_1_Å": ["Cu 2.3", "Cu 2.0", "Cu 1.9", "Cu 1.4"], "band": [[0.0, 0.0], [0.3, 0.24], [0.9, 0.87], [1.4, 1.21], [1.7, 0.92], [1.9, 0.56], [2.1, 0.32]], "other_bands'_tops_eV": ["1.21", "2.78 (unfinished)", "2.89 (unfinished)"], "moved_with_spin": false, "rise_in_the_cell's_pressure_from_start_to_top_GPa": -0.02}}, {"cell": 3, "took_the_site_of_a_host_atom": "Cu", "barrier_eV": {"PBEsol": 1.39, "RPBE": 1.27}, "end_over_start_eV": {"PBEsol": 0.31, "RPBE": 0.24}, "log10_of_the_hop's_rate_per_s": {"100 °C": {"r²SCAN": -6.2, "PBEsol": -5.9, "RPBE": -4.2, "spread": 2.0}, "400 °C": {"r²SCAN": 2.5, "PBEsol": 2.7, "RPBE": 3.7, "spread": 1.2}}, "in_r²SCAN": {"start's_distance_from_the_void_Å": 3.3, "at_the_start": {"neighbours": {"Cu": {"count": 6, "shortest_Å": 2.43, "mean_Å": 2.59}, "Ta": {"count": 7, "shortest_Å": 2.92, "mean_Å": 3.11}}, "charge_e": 1.27, "volume_Å³": 10.6, "moment_μB": 0.0}, "host_atoms_displaced_over_1_Å_at_the_start": {"Cu": 5, "Ta": 1}, "rise_in_the_cell's_pressure_on_insertion_GPa": 2.26, "estimated_change_at_a_relaxed_volume_eV": {"solution_energy": -0.12, "barrier": -0.05}, "at_the_top": {"neighbours": {"Cu": {"count": 6, "shortest_Å": 2.33, "mean_Å": 2.72}, "Ta": {"count": 7, "shortest_Å": 2.65, "mean_Å": 3.12}}, "charge_e": 1.2, "volume_Å³": 11.3, "moment_μB": 0.0}, "moving_most_across_the_top": "Cu, 2.8 Å from the guest", "at_the_end": {"neighbours": {"Cu": {"count": 6, "shortest_Å": 2.45, "mean_Å": 2.77}, "Ta": {"count": 8, "shortest_Å": 2.81, "mean_Å": 3.16}}, "charge_e": null, "moment_μB": 0.0}, "jump_Å": 2.25, "neighbours_left_behind": 6, "other_atoms_that_moved_over_1_Å": ["Cu 2.1", "Cu 2.1", "Ta 2.1", "Cu 2.0", "Cu 1.8", "Cu 1.6", "Cu 1.5"], "band": [[0.0, 0.0], [0.1, 0.21], [0.2, 0.44], [0.1, 0.3], [0.2, 0.89], [0.6, 1.22], [1.2, 1.36], [1.6, 1.41], [2.0, 1.1], [2.2, 0.71], [2.2, 0.47]], "other_bands'_tops_eV": ["2.07", "2.40 (unfinished)", "2.40 (unfinished)", "2.43 (unfinished)", "2.57 (unfinished)"], "moved_with_spin": false, "rise_in_the_cell's_pressure_from_start_to_top_GPa": 0.43}}, {"cell": 3, "took_the_site_of_a_host_atom": "Cu", "barrier_eV": {"PBEsol": 1.56, "RPBE": 1.55}, "end_over_start_eV": {"PBEsol": 0.16}, "log10_of_the_hop's_rate_per_s": {"100 °C": {"r²SCAN": -7.4, "PBEsol": -8.1, "RPBE": -8.0, "spread": 0.7}, "400 °C": {"r²SCAN": 1.9, "PBEsol": 1.5, "RPBE": 1.5, "spread": 0.4}}, "host_settled_by_eV": {"r²SCAN": 0.19}, "in_r²SCAN": {"start's_distance_from_the_void_Å": 1.8, "at_the_start": {"neighbours": {"Cu": {"count": 6, "shortest_Å": 2.63, "mean_Å": 2.84}, "Ta": {"count": 7, "shortest_Å": 2.56, "mean_Å": 2.89}}, "charge_e": 1.01, "volume_Å³": 11.2, "moment_μB": 0.0}, "host_atoms_displaced_over_1_Å_at_the_start": {"Cu": 3, "Ta": 1}, "rise_in_the_cell's_pressure_on_insertion_GPa": 2.25, "estimated_change_at_a_relaxed_volume_eV": {"solution_energy": -0.11, "barrier": -0.05}, "at_the_top": {"neighbours": {"Cu": {"count": 5, "shortest_Å": 2.42, "mean_Å": 2.63}, "Ta": {"count": 7, "shortest_Å": 2.63, "mean_Å": 3.06}}, "charge_e": 1.1, "volume_Å³": 11.3, "moment_μB": 0.0}, "moving_most_across_the_top": "Ta, 3.0 Å from the guest", "at_the_end": {"neighbours": {"Cu": {"count": 5, "shortest_Å": 2.46, "mean_Å": 2.6}, "Ta": {"count": 7, "shortest_Å": 2.75, "mean_Å": 2.91}}, "charge_e": 1.15, "volume_Å³": 10.4, "moment_μB": 0.0}, "jump_Å": 2.52, "neighbours_left_behind": 7, "other_atoms_that_moved_over_1_Å": ["Cu 2.6", "Cu 2.3", "Ta 2.2", "Cu 2.2", "Cu 1.7", "Ta 1.5", "Cu 1.0"], "band": [[0.0, 0.0], [0.3, 0.34], [0.9, 1.01], [1.5, 1.3], [1.9, 1.41], [2.1, 1.44], [2.3, 1.39], [2.4, 1.21], [2.4, 0.92], [2.5, 0.56], [2.5, 0.31]], "other_bands'_tops_eV": ["1.85", "3.00", "1.77 (unfinished)", "2.03 (unfinished)", "2.37 (unfinished)"], "moved_with_spin": false, "rise_in_the_cell's_pressure_from_start_to_top_GPa": 0.45}}], "run_times": ["a search for paths on the learned potential PET-MAD-S 1.6 (101 atoms): 2,508 s on 16 vCPUs (Intel Xeon).", "r²SCAN relaxations and elastic bands in our DFT code, for a guest in a void, 9 runs (101 atoms): 644 to 4,923 s each on 16 vCPUs (AMD EPYC, Intel Xeon).", "searches for saddles and their ends with a learned potential, and not DFT, 6 runs (101 atoms): 26 to 156 s each on one shared H100.", "r²SCAN relaxations and elastic bands in our DFT code, for a guest in a void, 4 runs (101 atoms): 47 to 126 s each on one H100.", "searches for lower electronic states, and single points in r²SCAN, PBEsol and RPBE, in our DFT code, 8 runs (100 to 101 atoms): 58 to 194 s each on one H100.", "r²SCAN relaxation of an element's crystal in our DFT code (2 atoms): 12 s on 8 vCPUs (AMD EPYC).", "PBEsol relaxation of an element's crystal in our DFT code (2 atoms): 8 s on 8 vCPUs (AMD EPYC).", "RPBE relaxation of an element's crystal in our DFT code (2 atoms): 8 s on 8 vCPUs (AMD EPYC).", "searches for lower electronic states, and single points in r²SCAN, PBEsol and RPBE, in our DFT code, 2 runs (100 atoms): 49 to 52 s each on one H200."]}